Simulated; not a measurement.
{"formula": "Ca3YTi4O12", "space_group": "Pm", "property": "magnetic ground state among collinear orders", "method": {"name": "r²SCAN+U (U = 1.4 eV on Ti)", "program": "dft", "known_error": "On oxides and halides with a U in our tests, it told rightly whether a magnet has a net moment or is an antiferromagnet in 158 of 184, missed measured ordered moments by 0.3 μB on average, and gave an order to 10 of 11 that really have none. Its competing phases and elements may have used one too. Put on one zero, their energies agreed within 0.13 meV per atom in nine of ten, but about one magnetic run in fifty ended in another state."}, "notes": ["The moments are spins alone, and a site's is that within a sphere whose radius is about 0.4 of its atom's shortest bond.", "A label such as Ti1 counts that element's sites, in the structure's order.", "The polarisation is averaged over about 0.1 eV."], "caution": "Some of these results are doubtful; see the notes after them.", "values": {"magnetic_order": "ferromagnetic", "kind_of_order_is_decided_in_this_method": true, "net_moment_μB_per_formula_unit": 1.0, "magnetisation_T": 0.052, "site_moments_μB": {"Ti1": 0.2, "Ti2": 0.2}, "spin_polarisation_at_fermi_level_percent": 100, "whole_band_gap_of_the_insulating_spin_eV": 3.65, "list_of_orders": [{"order": "parallel spins", "energy_meV_per_magnetic_atom": 0}, {"order": "spins opposed in all of the Ti2–Ti2 pairs at 3.85 Å, all of the Ti1–Ti1 pairs at 3.85 Å and none of the Ti2–Ti2 pairs at 5.36 Å", "energy_meV_per_magnetic_atom": 6.7}, {"order": "spins opposed in none of the Ti2–Ti2 pairs at 3.85 Å and all at 5.36 Å (0.2 μB on only half of the Ti)", "energy_meV_per_magnetic_atom": 7.0}]}, "structure": {"cell": {"a": 5.355, "b": 7.646, "c": 5.491, "beta": 90.19}, "sites": [["Ca", "1a", 0, 0, 0], ["Ca", "1a", 0.4802, 0, 0.4961], ["Ca", "1b", 0.5026, 0.5, 0.594], ["Y", "1b", 0.9799, 0.5, 0.1052], ["Ti", "2c", 0.4889, 0.2482, 0.0439], ["Ti", "2c", 0.9935, 0.2482, 0.5486], ["O", "1a", 0.5705, 0, 0.0679], ["O", "1a", 0.9079, 0, 0.5687], ["O", "1b", 0.0754, 0.5, 0.5177], ["O", "1b", 0.395, 0.5, 0.021], ["O", "2c", 0.1936, 0.2122, 0.249], ["O", "2c", 0.2898, 0.207, 0.7494], ["O", "2c", 0.7024, 0.2994, 0.3321], ["O", "2c", 0.7929, 0.3001, 0.8442]], "relaxed_in": "r²SCAN+U (U = 1.4 eV on Ti)", "starting_structure": "a calculated one from the Materials Project"}, "ground_state": {"method": "r²SCAN+U", "program": "dft", "energy_above_hull_meV_per_atom": 0}, "notes_on_the_results": {"notes": ["By their coarse meshes of k-points, the list's energies can be several meV off.", "The pairs that O bridges at over 140° are Ti–O–Ti at 3.79 Å (151 to 153°) and 3.85 Å (148 to 153°).", "This is the lowest state found from 32 collinear starts. The list's distances and energies, per Ti, are from rougher runs with fewer k-points, on the structure relaxed from parallel spins. With the two compared states relaxed and with the full k-points, the best other state of short period lies 7.0 meV per Ti higher. An order that turns over less often, as with two layers up and two down, lies closer to parallel spins, at +6.2 meV per Ti with the full k-points, but isn't counted as the best other state. The list leaves out further states, from +14.7 up.", "The electrons with a U may settle in several states, and this is the lowest that a search found in this cell.", "The ground state's Fermi level lies about 0.6 eV above a gap of about 2.9 eV, with 1 electron between them for every 20 atoms. It is a half-metal, with its gap in the minority spin.", "The crystal comes out as a metal with its U, which suits insulators: a U favours moments, and an order of charges or orbitals that would open a gap can be missed."]}}